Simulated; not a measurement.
{"material": "amorphous Si₈₀B₂₀ oxynitride with 29% N", "nominal_atomic_percent": {"B": 7.52, "N": 18.1, "O": 44.3, "Si": 30.08}, "how_its_cells_were_made": "The learned potential PET-MAD-S 1.6 cooled 6 melts of about 102 atoms (starting temperature 4300 to 4500 K) at 120 K/ps, with its pressure corrected to DFT's, to 45% of their starting temperature, and then to 300 K in a few ps. VASP, in r²SCAN+rVV10 without spin, then relaxed each glass's atoms and volume at 0 K. Springs kept the hot anions from pairing. So fast a quench leaves more disorder than a real glass has, and the composition may really crystallise or unmix.", "cell": "Number 5 of 6. One cell's values scatter about the glass's.", "atoms_in_the_cell": {"B": 7, "N": 19, "O": 46, "Si": 32}, "structure": {"method": "A learned potential's quench, last relaxed in r²SCAN+rVV10 by our DFT code.", "cubic_cell_side_angstrom": 10.919, "positions_angstrom": {"B": [[4.87, 8.0, 2.28], [5.51, 9.76, 6.43], [0.44, 9.0, 9.32], [9.03, 9.62, 9.53], [5.88, 4.89, 7.88], [4.97, 9.12, 8.45], [9.74, 8.13, 7.59]], "N": [[5.8, 7.96, 8.77], [8.4, 6.57, 1.71], [6.34, 5.82, 6.87], [8.94, 9.46, 2.35], [7.58, 6.11, 4.54], [1.51, 8.96, 2.09], [6.46, 5.06, 2.24], [8.48, 7.58, 7.01], [4.92, 4.63, 4.28], [1.12, 10.25, 8.93], [5.54, 10.31, 7.77], [4.07, 6.35, 10.28], [9.95, 8.72, 8.91], [3.83, 4.34, 1.4], [7.45, 3.82, 0.22], [5.09, 8.47, 0.76], [6.27, 2.45, 2.74], [1.42, 8.32, 10.16], [7.22, 1.64, 8.97]], "O": [[4.49, 1.79, 4.48], [2.36, 5.93, 8.03], [0.36, 3.9, 10.46], [1.07, 5.99, 5.77], [10.51, 7.62, 0.8], [8.74, 1.84, 6.54], [2.65, 10.69, 4.08], [10.06, 2.44, 4.27], [4.19, 6.54, 2.16], [1.75, 3.65, 6.61], [4.02, 8.73, 3.11], [7.09, 0.05, 3.65], [6.72, 4.21, 8.69], [8.79, 3.52, 2.4], [1.72, 8.33, 4.71], [5.69, 10.7, 10.28], [10.89, 5.09, 8.06], [2.93, 4.11, 9.86], [5.96, 8.46, 6.25], [0.44, 2.96, 1.95], [6.13, 7.69, 2.89], [7.49, 0.6, 1.15], [5.1, 2.67, 10.42], [2.93, 1.19, 6.37], [5.03, 0.13, 1.86], [4.83, 10.36, 5.44], [0.39, 1.31, 6.15], [9.3, 3.27, 8.79], [7.98, 8.71, 4.67], [9.26, 5.55, 10.12], [6.79, 6.47, 10.57], [9.84, 0.75, 8.54], [4.55, 4.7, 8.0], [10.91, 8.12, 6.83], [9.78, 1.0, 2.07], [7.84, 9.92, 8.96], [3.22, 10.41, 0.01], [6.66, 3.45, 5.41], [3.66, 9.07, 8.75], [1.81, 6.35, 1.02], [9.38, 10.15, 10.78], [10.07, 7.27, 4.58], [2.49, 2.24, 0.47], [9.45, 10.85, 4.81], [1.39, 1.93, 8.45], [0.23, 1.32, 10.69]], "Si": [[8.58, 7.34, 5.27], [10.01, 2.49, 2.67], [4.8, 5.03, 2.63], [6.41, 0.78, 2.37], [7.98, 5.55, 0.2], [0.56, 7.49, 5.43], [1.65, 2.04, 6.85], [3.69, 3.24, 0.1], [1.2, 7.91, 0.89], [6.61, 3.04, 9.84], [7.25, 3.58, 1.9], [3.32, 5.91, 0.85], [3.67, 0.51, 5.08], [4.74, 10.13, 0.54], [7.15, 6.46, 2.89], [10.21, 4.46, 9.38], [6.39, 5.11, 5.31], [9.87, 1.37, 5.46], [0.43, 0.83, 9.15], [5.46, 7.37, 10.37], [8.96, 10.81, 1.25], [2.46, 9.15, 3.42], [8.75, 1.89, 8.18], [2.49, 9.59, 9.74], [8.39, 10.02, 3.91], [3.49, 5.36, 9.0], [0.91, 2.63, 0.42], [5.55, 2.97, 4.27], [9.34, 7.93, 1.76], [6.57, 0.03, 8.96], [6.72, 7.48, 7.35], [1.29, 5.13, 7.11]]}}, "density": {"method": "The volume that VASP's r²SCAN+rVV10 gave after the learned potential's quench.", "known_error": "It was 4% from the measured density (root mean square) in 45 oxide glasses and dense films.", "g_per_cm3": 2.52}, "thermal_conductivity": {"method": "Calculated by the harmonic theory of Allen and Feldman, in r²SCAN+rVV10 without spin, by our plane-wave PAW DFT code. That relaxed the cell's atoms again at its volume, to 0.003 eV/Å, and found its force constants by perturbation theory, at 500 eV and Γ. They were interpolated to 4×4×4 wavevectors, with the long-ranged forces of the Born charges. A mode's diffusivity sums its couplings to the others by the heat flux, and we gave that sum's delta function a Gaussian's standard deviation of 1.6 meV, which is four spacings of the lower half of the modes. The modes have Bose–Einstein statistics, and the structure is frozen at every temperature. Anharmonicity, the long free paths of sound waves, any electrons' heat and a film's interfaces are left out.", "known_error": "It usually reads low, and it failed its check on films. For about 55 bulk oxide glasses at room temperature, it gave a median 0.8 of the measured value, and 0.65 to 1.1 for eight in ten. About a quarter of those were measured as diffusivities, which we multiplied by our own heat capacities. For 19 oxide and nitride films the median was 0.8 too, but that range was 0.5 to 1.6, and it predicted the changes between one laboratory's films no better than assuming none. In–Zn and In–Ga–Zn oxides read 0.45 to 0.75, and no oxide of Hf or Zr could be checked. Other temperatures are nearly unchecked, and the cold values can be much lower still, as Si₃N₄'s was at 100 K.", "at_300_k_w_per_m_k": 1.06, "along_x_y_and_z_at_300_k_w_per_m_k": [1.14, 1.02, 1.03], "by_temperature_w_per_m_k": {"100 K": 0.466, "150 K": 0.691, "200 K": 0.854, "250 K": 0.974, "300 K": 1.06, "400 K": 1.19, "500 K": 1.27, "600 K": 1.32}}, "dielectric_response": {"method": "Perturbation theory in r²SCAN+rVV10 by our DFT code, on a shifted 2×2×2 mesh, with the ions' part from the harmonic modes at Γ. One soft mode can dominate that part in a cell.", "known_error": "These weren't themselves checked against measurements. In 356 oxide cells both constants were a median 2% above those of a method in VASP, whose static constant erred by about 25% against measured oxides. That one was 1.6 to 1.8 times too high for five of nine films with much La or Zr, and only 0.4 to 0.6 of the four highest measured constants, those of Nb₂O₅, SrTa₂O₆, LaLuO₃ and a bismuth borate.", "electronic_dielectric_constant": 2.71, "static_dielectric_constant": 5.16, "mean_born_charges_e": {"B": 2.23, "N": -2.05, "O": -1.75, "Si": 3.24}}, "run_times": ["r²SCAN+rVV10 relaxation, perturbation theory with a field and Allen–Feldman sums in our DFT code (104 atoms): 419 s on 16 vCPUs (AMD EPYC)."]}